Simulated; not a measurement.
{"formula": "GeVO(PO4)", "space_group": "P-1", "property": "infrared spectrum", "method": {"name": "r²SCAN+U (U = 1 eV on V), from the harmonic vibrations at Γ and the Born charges, with those charges from Berry phases, and with the electronic permittivity in HSE06", "program": "dft", "known_error": "In our tests of r²SCAN on 200 measured infrared and Raman lines of 41 crystals, half of the frequencies were within 1.6% and nine in ten within 7%, soft ones worst, but no intensity was compared with a measurement; none of those tests was on a magnet."}, "notes": ["In our tests HSE06's electronic permittivity was 5% below the measured one in MnO, and 7 to 25% below PBEsol+U's in four oxides.", "By symmetry, the optical modes are 24Ag, seen in Raman spectra alone; and 21Au, seen in infrared spectra alone.", "Only a few kinds of bond are examined in naming a mode's motion, so it may also stretch others.", "The lines are at their harmonic, transverse frequencies. Stability away from Γ wasn't calculated. Intensities are areas, averaged over directions and for a mole of the formula as it's written. A relative one has the largest as 100, and is null where symmetry forbids the line. Only the main shares of the kinetic energy are given.", "The remaining notes are on the crystal's structure and ground state.", "In our tests on oxides, the gap in r²SCAN with a U missed measured ones by 0.5 eV on average, and was about as often too wide as too narrow.", "r²SCAN+U can choose the wrong magnetic order, or give one to a crystal that really has none."], "caution": "Some of these results are doubtful; see the notes after them.", "structure": {"cell": {"a": 5.238, "b": 6.529, "c": 6.826, "alpha": 112.48, "beta": 107.46, "gamma": 95.79}, "sites": [["Ge", "2i", 0.1555, 0.274, 0.0178], ["V", "2i", 0.3366, 0.8597, 0.7437], ["P", "2i", 0.3289, 0.3081, 0.6063], ["O", "2i", 0.0681, 0.2722, 0.4109], ["O", "2i", 0.274, 0.1689, 0.7372], ["O", "2i", 0.2782, 0.0208, 0.0372], ["O", "2i", 0.4369, 0.7585, 0.4727], ["O", "2i", 0.4216, 0.5654, 0.7828]], "relaxed_in": "r²SCAN+U (U = 1 eV on V)", "starting_structure": "a calculated one from the Open Quantum Materials Database"}, "values": {"infrared_active_lines": 21, "strongest_line_cm-1": 1084, "its_intensity_km_per_mol": 1374, "total_intensity_km_per_mol": 8043, "highest_polar_longitudinal_frequency_cm-1": 1189, "lines": [{"frequency_cm-1": 91, "symmetry": "Ag", "relative_intensity": null, "raman_active": true, "kinetic_energy": "Ge 76%, O 16%"}, {"frequency_cm-1": 98, "symmetry": "Au", "relative_intensity": 13, "raman_active": false, "kinetic_energy": "Ge 65%, O 19%"}, {"frequency_cm-1": 108, "symmetry": "Ag", "relative_intensity": null, "raman_active": true, "kinetic_energy": "Ge 88%"}, {"frequency_cm-1": 139, "symmetry": "Ag", "relative_intensity": null, "raman_active": true, "kinetic_energy": "O 61%, P 21%", "motion": "shifts PO₄ groups"}, {"frequency_cm-1": 153, "symmetry": "Ag", "relative_intensity": null, "raman_active": true, "kinetic_energy": "O 76%", "motion": "turns PO₄ groups"}, {"frequency_cm-1": 158, "symmetry": "Au", "relative_intensity": 11, "raman_active": false, "kinetic_energy": "Ge 57%, O 34%"}, {"frequency_cm-1": 169, "symmetry": "Au", "relative_intensity": 3, "raman_active": false, "kinetic_energy": "O 65%, Ge 23%"}, {"frequency_cm-1": 173, "symmetry": "Ag", "relative_intensity": null, "raman_active": true, "kinetic_energy": "O 52%, Ge 38%"}, {"frequency_cm-1": 193, "symmetry": "Ag", "relative_intensity": null, "raman_active": true, "kinetic_energy": "O 47%, V 34%"}, {"frequency_cm-1": 200, "symmetry": "Au", "relative_intensity": 3, "raman_active": false, "kinetic_energy": "O 83%", "motion": "turns PO₄ groups"}, {"frequency_cm-1": 215, "symmetry": "Ag", "relative_intensity": null, "raman_active": true, "kinetic_energy": "O 45%, Ge 41%"}, {"frequency_cm-1": 229, "symmetry": "Au", "relative_intensity": 3, "raman_active": false, "kinetic_energy": "O 75%", "motion": "turns PO₄ groups"}, {"frequency_cm-1": 240, "symmetry": "Ag", "relative_intensity": null, "raman_active": true, "kinetic_energy": "O 57%, V 18%"}, {"frequency_cm-1": 267, "symmetry": "Ag", "relative_intensity": null, "raman_active": true, "kinetic_energy": "O 58%, V 20%, P 17%"}, {"frequency_cm-1": 279, "symmetry": "Au", "relative_intensity": 8, "raman_active": false, "kinetic_energy": "O 49%, V 26%, Ge 22%"}, {"frequency_cm-1": 287, "symmetry": "Ag", "relative_intensity": null, "raman_active": true, "kinetic_energy": "V 54%, O 41%"}, {"frequency_cm-1": 308, "symmetry": "Au", "relative_intensity": 8, "raman_active": false, "kinetic_energy": "O 73%, V 20%"}, {"frequency_cm-1": 326, "symmetry": "Au", "relative_intensity": 21, "raman_active": false, "kinetic_energy": "V 46%, O 44%"}, {"frequency_cm-1": 337, "symmetry": "Au", "relative_intensity": 26, "raman_active": false, "kinetic_energy": "O 68%, V 25%", "motion": "stretches V–O"}, {"frequency_cm-1": 337, "symmetry": "Ag", "relative_intensity": null, "raman_active": true, "kinetic_energy": "V 50%, O 44%", "motion": "stretches V–O"}, {"frequency_cm-1": 359, "symmetry": "Ag", "relative_intensity": null, "raman_active": true, "kinetic_energy": "O 49%, V 47%"}, {"frequency_cm-1": 370, "symmetry": "Au", "relative_intensity": 1, "raman_active": false, "kinetic_energy": "O 97%", "motion": "bends PO₄ groups"}, {"frequency_cm-1": 405, "symmetry": "Au", "relative_intensity": 62, "raman_active": false, "kinetic_energy": "V 50%, O 47%", "motion": "stretches V–O"}, {"frequency_cm-1": 412, "symmetry": "Ag", "relative_intensity": null, "raman_active": true, "kinetic_energy": "O 98%", "motion": "bends PO₄ groups"}, {"frequency_cm-1": 436, "symmetry": "Ag", "relative_intensity": null, "raman_active": true, "kinetic_energy": "O 96%", "motion": "stretches V–O"}, {"frequency_cm-1": 443, "symmetry": "Au", "relative_intensity": 1, "raman_active": false, "kinetic_energy": "O 93%", "motion": "bends PO₄ groups"}, {"frequency_cm-1": 457, "symmetry": "Ag", "relative_intensity": null, "raman_active": true, "kinetic_energy": "O 95%", "motion": "stretches V–O"}, {"frequency_cm-1": 497, "symmetry": "Ag", "relative_intensity": null, "raman_active": true, "kinetic_energy": "O 79%"}, {"frequency_cm-1": 523, "symmetry": "Au", "relative_intensity": 40, "raman_active": false, "kinetic_energy": "O 71%, P 21%", "motion": "stretches V–O"}, {"frequency_cm-1": 533, "symmetry": "Au", "relative_intensity": 20, "raman_active": false, "kinetic_energy": "O 82%"}, {"frequency_cm-1": 548, "symmetry": "Au", "relative_intensity": 37, "raman_active": false, "kinetic_energy": "O 81%", "motion": "stretches Ge–O"}, {"frequency_cm-1": 559, "symmetry": "Ag", "relative_intensity": null, "raman_active": true, "kinetic_energy": "O 68%, P 27%", "motion": "bends PO₄ groups"}, {"frequency_cm-1": 578, "symmetry": "Au", "relative_intensity": 19, "raman_active": false, "kinetic_energy": "O 65%, P 34%", "motion": "bends PO₄ groups"}, {"frequency_cm-1": 591, "symmetry": "Ag", "relative_intensity": null, "raman_active": true, "kinetic_energy": "O 69%, P 27%", "motion": "bends PO₄ groups"}, {"frequency_cm-1": 616, "symmetry": "Au", "relative_intensity": 12, "raman_active": false, "kinetic_energy": "O 69%, P 25%", "motion": "bends PO₄ groups"}, {"frequency_cm-1": 619, "symmetry": "Ag", "relative_intensity": null, "raman_active": true, "kinetic_energy": "O 72%, P 22%", "motion": "bends PO₄ groups"}, {"frequency_cm-1": 637, "symmetry": "Ag", "relative_intensity": null, "raman_active": true, "kinetic_energy": "O 91%", "motion": "stretches V–O and Ge–O"}, {"frequency_cm-1": 923, "symmetry": "Ag", "relative_intensity": null, "raman_active": true, "kinetic_energy": "O 60%, P 40%", "motion": "stretches P–O antisymmetrically"}, {"frequency_cm-1": 947, "symmetry": "Au", "relative_intensity": 72, "raman_active": false, "kinetic_energy": "O 65%, P 34%", "motion": "stretches P–O antisymmetrically"}, {"frequency_cm-1": 963, "symmetry": "Au", "relative_intensity": 35, "raman_active": false, "kinetic_energy": "O 85%", "motion": "stretches P–O"}, {"frequency_cm-1": 966, "symmetry": "Ag", "relative_intensity": null, "raman_active": true, "kinetic_energy": "O 82%, P 17%", "motion": "stretches P–O"}, {"frequency_cm-1": 1059, "symmetry": "Ag", "relative_intensity": null, "raman_active": true, "kinetic_energy": "O 75%, P 24%", "motion": "stretches P–O"}, {"frequency_cm-1": 1071, "symmetry": "Au", "relative_intensity": 90, "raman_active": false, "kinetic_energy": "O 65%, P 35%", "motion": "stretches P–O antisymmetrically"}, {"frequency_cm-1": 1083, "symmetry": "Ag", "relative_intensity": null, "raman_active": true, "kinetic_energy": "O 61%, P 39%", "motion": "stretches P–O antisymmetrically"}, {"frequency_cm-1": 1084, "symmetry": "Au", "relative_intensity": 100, "raman_active": false, "kinetic_energy": "O 69%, P 31%", "motion": "stretches P–O antisymmetrically"}]}, "ground_state": {"method": "r²SCAN+U", "program": "dft", "energy_above_hull_meV_per_atom": 45, "magnetic_order": "antiferromagnetic"}, "notes_on_the_results": {"notes": ["The second strongest line, at 1071 cm⁻¹, is 90% as strong as the strongest, so a small error could make them change places.", "The Born charges, as means over directions and each element's atoms, are 2.72 for Ge, 3.63 for V, 4.34 for P and −2.14 for O. A line's dipole needn't follow from the mean Born charges, since their principal values run from 2.56 to 4.27 for V and from −3.79 to −0.88 for O."]}, "run_times": {"this_property": ["r²SCAN+U finite-difference Γ-point phonons with their ground state (32 atoms, 40 k-points, spin-polarised): 12 min on 16 vCPUs (AMD EPYC).", "r²SCAN+U single point with Berry-phase polarisation, 49 runs (32 atoms, 90 k-points, spin-polarised): 42 s to 3.7 min each on 16 vCPUs, summing to 83 min.", "HSE06 single point (32 atoms, 12 k-points, spin-polarised): 5.1 min on 16 vCPUs (AMD EPYC).", "HSE06 DFPT permittivity and Born charges with their ground state (32 atoms, 12 k-points, further k-points of its own for the field's response, spin-polarised): 12 min on 32 vCPUs (Intel Xeon).", "Together these used 33 vCPU-hours."]}}